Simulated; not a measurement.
{"formula": "BaIn2Ge2", "space_group": "I4/mmm", "property": "optical response and colour of a metal", "method": {"name": "r²SCAN", "program": "dft", "known_error": "In our tests on 21 metals, its reflectance near 633 nm missed the measured one by 4 percentage points in the median, but by 19 to 28 in copper, TiN and AuAl₂, and in an earlier test by 38 in VN."}, "notes": ["The spectrum is that of independent particles, without local fields or spin–orbit coupling. The free electrons' damping isn't calculated, but taken as 0.1 eV. The transitions between bands are smeared by 0.1 eV, and their lifetimes, which would smooth peaks and dips, are left out.", "A reflectance is a flat surface's at normal incidence, and the colour is that of its mirror reflection in daylight. They and ε are means over polarisations. The film is free-standing and has that mean ε, and the sunlight is AM1.5G. The sphere is far smaller than the wavelength, and a value for a range is a mean over photon energy. The dip is the lowest clear local minimum from 390 to 750 nm, and its place is only rough.", "The lowest plasmon is taken as the first energy at which ε₁ rises through zero with an ε₂ under 2, or under 5 if that zero is sharp. The strongest peak of energy loss can lie far higher. Over 8 eV ε₁ often grazes zero, so the plasmon can be many eV wide, and another zero could have counted. Its energy hasn't been tested against measurement."], "caution": "The crystal's structure or ground state is in some doubt; see the notes after the results.", "values": {"unscreened_plasma_energy_of_free_electrons_eV": 6.06, "least_unscreened_plasma_energy_over_polarisations_eV": 2.23, "polarisation_of_plasmon_and_onset": "across c", "lowest_plasmon_eV": 11.2, "interband_onset_eV": null, "reflectance_percent": {"450 nm": 52, "550 nm": 52, "633 nm": 52, "650 nm": 51}, "permittivity_at_633_nm": {"ε1": 3.0, "ε2": 20}, "dip_in_reflectance": {"wavelength_nm": 700, "reflectance_percent": 48}, "interband_ε2": {"0.5 eV": 16, "0.75 eV": 10, "1 eV": 6.1, "1.25 eV": 6.9, "1.5 eV": 13, "2 eV": 19, "3 eV": 18, "5 eV": 5.1}, "colour_CIELAB": {"L*": 77, "a*": 1, "b*": 0, "C*": 1}, "sunlight_absorbed_by_an_opaque_piece_percent": 39, "daylight_through_a_10_nm_film_percent": 24, "width_of_hyperbolic_range_eV": 0.87, "absorption_of_a_small_sphere_in_water_um2_per_um3": {"400 to 700 nm": 14, "700 to 1350 nm": 5.8}, "mean_interband_ε2_from_800_to_2500_nm": 9.3}, "structure": {"cell": {"a": 5.039, "c": 10.684}, "sites": [["Ba", "2a", 0, 0, 0], ["In", "4e", 0, 0, 0.3666], ["Ge", "4d", 0, 0.5, 0.25]], "relaxed_in": "r²SCAN", "starting_structure": "a calculated one from the Open Quantum Materials Database"}, "ground_state": {"method": "r²SCAN", "program": "dft", "energy_above_hull_meV_per_atom": 44, "magnetic_order": "none"}, "notes_on_the_results": {"notes": ["The free electrons' plasma energy is 6.06 eV (7.3 across c and 2.2 along c). The plasmon is given for light polarised across c, where the crystal conducts best. That polarisation's ε₁ first rises through zero at 1.79 eV, but with an ε₂ of 12 that is too damped to count as a plasmon. The lowest zero that is sharp, or has little loss, is the plasmon at 11.20 eV.", "Up to 8 eV, the mean ε₂ of the transitions between bands has a local peak of 19 at 2.0 eV. For light polarised across c, the ε₂ of the transitions between bands is already over 1 at 0.3 eV, the lowest energy that is looked at, so no onset is given. A clear window, in which it stays under 1 just above the plasmon, is looked for only where the plasmon lies under 5 eV.", "At 633 nm, by axis, ε is −0.54 + 17i across c and 10 + 26i along c. Depending on the polarisation, it reflects 51% across c and 53% along c, a contrast of 2 points.", "Between 0.5 and 5 eV, a small sphere of it in water absorbs with its most prominent peak at 1.67 eV, where its cross-section for each volume is 14 μm² per μm³ and ε is −3.9 + 9.2i for the polarisation that absorbs most. By 5 eV that cross-section has risen further, to 91. The sphere's plasmon needs ε₁ near −3.5 and a small ε₂.", "From 0.65 eV to 1.52 eV the crystal is hyperbolic: ε₁ is negative for one polarisation and positive for another, and in both larger in size than ε₂. The loss matters least at 1.04 eV, where ε is −41 + 11i across c and 19 + 6.9i along c. Its lower end is set by the positive ε₁, and just beyond it ε is 6.9 + 7.5i along c. Its upper end is set by the positive ε₁, and just beyond it ε is 24 + 24i along c.", "The remaining notes are on the crystal's structure and ground state.", "Another structure of this formula, one from Alexandria in space group P-3m1, lies 44 meV per atom below the crystal."]}, "run_times": {"this_property": ["r²SCAN single point with independent-particle optics (5 atoms, 432 k-points, 76 bands, k·p interpolation between the k-points): 85 s on 4 vCPUs (Intel Xeon)."]}}